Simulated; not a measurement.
{"formula": "Ba3SrMg2Si4O14", "space_group": "Cm", "property": "second-order optical susceptibility", "method": {"name": "r²SCAN perturbation theory to third order, for the electrons at low frequency with the ions held", "program": "The DFT code, with our own scripts for the figures over directions", "known_error": "In our tests on 17 crystals with gaps over 1.5 eV in r²SCAN, a main entry was typically 15% from the one measured with infrared light and at worst 3 times it, in NaNO₂, and small entries were far rougher."}, "notes": ["The response has local fields but no excitons, and keeps r²SCAN's own gap, which is about 5.3 eV on its k-mesh, though a mesh can miss the band edges.", "d is half of χ⁽²⁾, in Voigt's notation with x, y and z along a, b and c. Symmetry, and Kleinman's at low frequency, gives the entries that aren't listed, and all change sign in the inverted crystal.", "A powder's d is Kurtz and Perry's root mean square over orientations, which ignores phase matching. The largest d is a size, without its sign.", "Miller's ratio is the powder's d over the cube of the mean linear susceptibility.", "The remaining notes are on the crystal's structure and ground state.", "The gap in r²SCAN is typically 20 to 30% too narrow, by our tests."], "values": {"powder_d_pm_per_V": 0.18, "largest_d_with_pump_and_harmonic_polarised_alike_pm_per_V": 0.27, "light_polarised_for_that_d": "at θ = 66° from z and φ = 114° from x", "d_pm_per_V": {"d12": 0.2, "d11": -0.16, "d32": -0.14, "d31": 0.11, "d13": 0.1, "d33": 0.0}, "refractive_indices_for_light_polarised": {"at θ = 88° from z and φ = 0° from x": 1.662, "along b": 1.667, "at θ = 2° from z and φ = 180° from x": 1.689}, "miller_ratio_pm_per_V": 0.032}, "structure": {"cell": {"a": 11.496, "b": 11.617, "c": 5.345, "beta": 90.53}, "sites": [["Ba", "2a", 0, 0, 0], ["Ba", "4b", 0.1613, 0.3345, 0.9776], ["Sr", "2a", 0.3289, 0, 0.9949], ["Mg", "4b", 0.413, 0.2492, 0.4835], ["Si", "2a", 0.5185, 0, 0.4359], ["Si", "2a", 0.7974, 0, 0.4444], ["Si", "4b", 0.1694, 0.1354, 0.5338], ["O", "2a", 0.1695, 0, 0.6394], ["O", "2a", 0.5114, 0, 0.7358], ["O", "2a", 0.6583, 0, 0.3515], ["O", "2a", 0.8015, 0, 0.7447], ["O", "4b", 0.0522, 0.191, 0.6547], ["O", "4b", 0.173, 0.1354, 0.2332], ["O", "4b", 0.2819, 0.191, 0.6767], ["O", "4b", 0.3521, 0.3863, 0.3103], ["O", "4b", 0.4649, 0.1132, 0.2949]], "relaxed_in": "r²SCAN", "starting_structure": "a calculated one from the Materials Project"}, "ground_state": {"method": "r²SCAN", "program": "dft", "energy_above_hull_meV_per_atom": 1, "magnetic_order": "none"}, "run_times": {"this_property": ["r²SCAN DFPT Raman tensors and χ⁽²⁾ with their ground state (24 atoms, 12 k-points, 36-point k-mesh for the density and further k-points of its own for the field's response): 90 s on 16 vCPUs (Intel Xeon)."]}}